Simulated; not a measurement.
{"formula": "AsOF3", "space_group": "P1", "property": "large polarons", "method": {"name": "r²SCAN+rVV10, by Fröhlich's model and Feynman's solution of it, from the band masses, the Born charges and the vibrations at Γ, with the response to a field in r²SCAN", "program": "dft", "known_error": "In our tests on six simple semiconductors and halides, the electrons' coupling lay within 20% of the value that follows from measurements in five (listed by Devreese, arXiv:cond-mat/0004497) and was half of it in CuCl (whose measured phonon we took from memory), and holes, edges of d or f bands and compounds of Pb, Bi or Po weren't tested."}, "notes": ["Spin–orbit coupling is left out. Where an edge is made of the levels of As, other than s levels, it can change that carrier's mass severalfold, and the other values change with the mass.", "Masses are in electron masses, at the polar phonons' energy from each band edge, and α is the Fröhlich coupling. The model leaves out short-range forces, which can trap a carrier whatever its α.", "The remaining notes are on the crystal's structure and ground state.", "The gap of a halide in r²SCAN+rVV10 is typically 25 to 35% too narrow, by our tests."], "caution": "Some of these results are doubtful; see the notes after them.", "structure": {"cell": {"a": 5.243, "b": 5.217, "c": 5.27, "alpha": 87.98, "beta": 89.53, "gamma": 118.24}, "sites": [["As", "1a", 0, 0, 0], ["As", "1a", 0.4631, 0.8789, 0.6945], ["O", "1a", 0.1859, 0.7917, 0.8968], ["O", "1a", 0.6999, 0.7674, 0.7862], ["F", "1a", -0.1579, 0.7373, 0.237], ["F", "1a", 0.2812, 0.2141, 0.1847], ["F", "1a", 0.6341, 0.2287, 0.5958], ["F", "1a", 0.3281, 0.7146, 0.4262], ["F", "1a", 0.7966, 0.168, 0.0846], ["F", "1a", 1.1552, 0.2447, 0.7416]], "relaxed_in": "r²SCAN+rVV10", "starting_structure": "a guess, made by putting other elements into another crystal's structure, and relaxing or resizing it with learned potentials"}, "values": {"electron_frohlich_coupling": 2.88, "electron_polaron_binding_meV": 159, "electron_polaron_mass_m_e": 1.3, "hole_frohlich_coupling": 6.66, "hole_polaron_binding_meV": null, "hole_polaron_mass_m_e": null, "mean_longitudinal_polar_phonon_meV": 53}, "ground_state": {"method": "r²SCAN+rVV10", "program": "dft", "energy_above_hull_meV_per_atom": 6, "magnetic_order": "none"}, "notes_on_the_results": {"notes": ["ε∞ is 2.31 and ε₀ is 4.48, and 1/ε∞ − 1/ε₀, as a mean over directions, is 0.201. The longitudinal polar modes that screen most lie between 23 and 113 meV. One mean stands for them only roughly.", "Electrons, at Γ: the conductivity mass is 0.71, and α uses ⟨√m⟩² = 0.73. Summed over the polar modes, α is 2.88, and with a mean phonon of 53 meV the length √(ħ/2mω) is 9.9 Å. The polaron is bound by 159 meV, and its mass is 1.3.", "Holes, at Γ: the conductivity mass is 3.3, and α uses ⟨√m⟩² = 3.9. Summed over the polar modes, α is 6.66, and with a mean phonon of 52 meV the length √(ħ/2mω) is 4.3 Å. The polaron is bound by 399 meV, and its mass is 140. With the band's anisotropy, the coupling is taken to add to the polaron's mass as α = 8.36 would in a round band. By direction and band, the masses run from about 1.7 to 15 or more, so one mass stands for them only roughly. The polaron's binding and mass count as no value, since so strongly coupled a carrier may well trap itself and hop, which a large polaron's model doesn't describe.", "The remaining notes are on the crystal's structure and ground state.", "The crystal's relaxation moved far from the starting structure.", "The crystal lies 6 meV per atom above another structure of this formula, one from our own calculations in space group P-1, made of separate As₄O₄F₁₂ molecules."]}, "run_times": {"this_property": ["r²SCAN+rVV10 finite-difference Γ-point phonons with their ground state (10 atoms, 90 k-points): 97 s on 16 vCPUs (AMD EPYC).", "r²SCAN DFPT permittivity and Born charges with their ground state (10 atoms, 90 k-points, further k-points of its own for the field's response): 23 s on 16 vCPUs (AMD EPYC).", "r²SCAN+rVV10 single point with band energies (10 atoms, 90 k-points, bands at 189 k-points): 9 s on 16 vCPUs (AMD EPYC).", "Together these used 34 vCPU-minutes."]}}